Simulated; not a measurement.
{"formula": "NbCrGaC", "space_group": "P-3m1", "property": "magnetic ordering temperature, exchange couplings and magnons", "method": {"name": "r²SCAN linear response, with a classical Monte Carlo", "program": "The DFT code and UppASD 6.0.2"}, "notes": ["The spins are turned slightly, with all the electrons free to relax, and the energy is mapped on E = −Σ J e·e over pairs of unit vectors, so a positive J favours parallel spins.", "The Curie–Weiss temperature is much rougher than an ordering temperature, and can have the wrong sign where couplings compete.", "A coupling's neighbours are the number of such pairs that an atom of its first site has, on average.", "The remaining notes are on the crystal's structure and ground state.", "r²SCAN puts the magnetic metals Cr, Fe and Co too low in energy beside many of their compounds, so one that has been made can seem unstable, most of all where that element is among its competing phases.", "r²SCAN can give a metal moments that are too large, or that the real one lacks, and can choose the wrong order."], "caution": "Some of these results are doubtful; see the notes after them.", "values": {"neel_temperature_K": 675, "mean_field_temperature_K": 1010, "curie_weiss_temperature_K": -117, "model_keeps_the_order": true, "magnon_bandwidth_meV": 363, "fastest_magnon_speed_km_per_s": 49, "mean_spins_with_what_they_induce_μB": {"Cr": 2.22}, "chief_couplings": [{"pair": "Cr–Cr", "distance_Å": 2.66, "neighbours": 3, "spins": "opposed", "J_meV": -26.9}, {"pair": "Cr–Cr", "distance_Å": 3.07, "neighbours": 6, "spins": "parallel", "J_meV": 19.6}, {"pair": "Cr–Cr", "distance_Å": 4.07, "neighbours": 3, "spins": "opposed", "J_meV": -27.2}, {"pair": "Cr–Cr", "distance_Å": 5.33, "neighbours": 6, "spins": "parallel", "J_meV": 4.9}, {"pair": "Cr–Cr", "distance_Å": 6.15, "neighbours": 6, "spins": "parallel", "J_meV": -9.9}, {"pair": "Cr–Cr", "distance_Å": 6.7, "neighbours": 6, "spins": "opposed", "J_meV": 1.7}, {"pair": "Cr–Cr", "distance_Å": 9.22, "neighbours": 6, "spins": "parallel", "J_meV": 6.6}, {"pair": "Cr–Cr", "distance_Å": 14.55, "neighbours": 6, "spins": "opposed", "J_meV": 0.44}]}, "structure": {"cell": {"a": 3.075, "c": 13.09}, "sites": [["Nb", "2d", "1/3", "2/3", 0.0954], ["Cr", "2d", "1/3", "2/3", 0.4244], ["Ga", "2d", "1/3", "2/3", 0.7351], ["C", "1a", 0, 0, 0], ["C", "1b", 0, 0, 0.5]], "relaxed_in": "r²SCAN", "starting_structure": "a calculated one from the Open Quantum Materials Database"}, "ground_state": {"method": "r²SCAN", "program": "dft", "energy_above_hull_meV_per_atom": 55, "magnetic_order": "antiferromagnetic"}, "notes_on_the_results": {"notes": ["In this calculation it is a metal.", "All of one atom's couplings add up to: Cr +262 meV. In such a sum each counts as positive where it favours this order. The model fades them out between 12 and 24 Å, and each sum is of the faded ones, though the chief couplings are given whole. In the model, parallel spins lie 146 meV per spin above this order, with the structure held.", "In the model this order is stable against every small turn, so no spiral, canting or other order lies lower.", "In one direction its order has next to no stiffness, since its layers or chains are hardly coupled or since couplings cancel, and a lone layer or chain of such spins never quite orders. So the Monte Carlo's figure is only an estimate: the temperature at which the order spreads across the finite sample that was simulated, or across one of its layers. Whether and where the real crystal orders would depend on its anisotropy and on quantum fluctuations, which are left out. Couplings that oppose this order cancel 35% of those that favour it. The Monte Carlo's figure is sensitive to errors in that share.", "The magnons are from linear spin-wave theory without anisotropy. The long waves' speed in the slowest direction couldn't be settled. The higher magnons would be broadened by the electrons' spin flips.", "The response is on a k-mesh of 972 points, with a smearing of 0.1 eV.", "A metal's distant couplings converge slowly. In our test on 142 metals of up to 16 atoms, by the force theorem, a k-mesh 1.5 times as fine, with the couplings faded out by 36 Å, changed the mean-field temperature by a median 1%. It changed those stiffnesses and magnon speeds that we would give as values by a median 3%, and one in ten by over 14%, and it reversed the order's stability against small turns in 9 of the metals."]}, "run_times": {"this_property": ["r²SCAN single point (8 atoms, 162 k-points, spin-polarised, light settings): 13 s on 4 vCPUs (Intel Xeon).", "r²SCAN single point with exchange couplings (8 atoms, 972 k-points, spin-polarised): 5.0 min on 8 vCPUs (Intel Xeon).", "UppASD, classical Heisenberg Monte Carlo temperature scan with the model's ground state and spin waves (2 spins and 1,046 couplings per cell, supercells of some thousands of spins): 10 min on 2 vCPUs (AMD EPYC).", "Together these used 61 vCPU-minutes."]}}